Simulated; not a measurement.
{"formula": "NaBaP3O9", "space_group": "P2_12_12_1", "property": "relaxed structure and ground state", "method": {"name": "AM05", "program": "VASP 6.6.1", "in_general": "The crystal is relaxed with density functional theory in VASP, a plane-wave PAW code, using AM05, a GGA functional, with spin. DFT starts from a learned potential's guess (PET-MAD or PET-OMat) where that lies near the starting structure, and from the starting structure too where the guess goes far. A few collinear magnetic orders are tried wherever a moment survives, and the relaxation keeps the starting symmetry unless such an order lowers it. All this is at 0 K, for perfectly ordered crystals, without zero-point energy, spin–orbit coupling, a Hubbard U or long-range dispersion forces. VASP gives the energies, forces and stresses, and our own optimiser moves the atoms and the cell, with the stress corrected for the finite cutoff."}, "structure": {"cell": {"a": 5.877, "b": 11.174, "c": 12.403}, "sites": [["Na", "4a", 0.1001, 0.0239, 0.3633], ["Ba", "4a", 0.0977, 0.3938, 0.4197], ["P", "4a", 0.0858, 0.2961, 0.6842], ["P", "4a", 0.1063, 0.6493, 0.6467], ["P", "4a", 0.1105, 0.9103, 0.6295], ["O", "4a", 0.0025, 0.0596, 0.9257], ["O", "4a", 0.0073, 0.992, 0.5472], ["O", "4a", 0.0812, 0.178, 0.7585], ["O", "4a", 0.0785, 0.3993, 0.7747], ["O", "4a", 0.1126, 0.776, 0.583], ["O", "4a", 0.1236, 0.8006, 0.8859], ["O", "4a", 0.1649, 0.0566, 0.1774], ["O", "4a", 0.17, 0.3761, 0.1993], ["O", "4a", 0.1909, 0.6976, 0.1264]], "relaxed_in": "AM05", "starting_structure": "a measured one from the Crystallography Open Database", "before_relaxation": {"space_group": "P2_12_12_1", "cell": {"a": 5.785, "b": 11.055, "c": 12.278}, "sites": [["Na", "4a", 0.1016, 0.0236, 0.3643], ["Ba", "4a", 0.0985, 0.392, 0.4193], ["P", "4a", 0.0905, 0.2992, 0.6863], ["P", "4a", 0.1043, 0.6526, 0.6424], ["P", "4a", 0.1152, 0.9134, 0.629], ["O", "4a", 0.0069, 0.0623, 0.9303], ["O", "4a", 0.0216, 0.9992, 0.5478], ["O", "4a", 0.0799, 0.1804, 0.7622], ["O", "4a", 0.085, 0.4043, 0.7769], ["O", "4a", 0.1114, 0.7794, 0.5791], ["O", "4a", 0.1168, 0.8027, 0.8846], ["O", "4a", 0.1548, 0.0595, 0.1807], ["O", "4a", 0.1622, 0.3703, 0.1937], ["O", "4a", 0.18, 0.6929, 0.1306]]}}, "values": {"volume_Å3_per_atom": 14.55, "density_g_per_cm3": 3.24, "band_gap_eV": 5.55, "least_direct_gap_eV": 5.55, "magnetic_order": "none"}, "measured": ["Measured at an unlisted temperature: a = 5.785 Å, b = 11.055 Å and c = 12.278 Å (Martin and Mitschler, Acta Crystallographica B 28, 2348, 1972; COD 2107409). The relaxed volume is 3.7% larger. In the measured cell, the relaxed fractional coordinates put every atom within 0.12 Å of its measured place."], "notes_on_the_results": {"notes": ["Relaxed NaBaP₃O₉: space group P2_12_12_1, 56 atoms in the primitive cell, 14.55 Å³ per atom, 3.24 g/cm³", "Neighbours: Na has 6 O at 2.37 to 2.63 Å [1 more O at 3.21 Å]. Ba has 8 O at 2.67 to 3.03 Å [1 more O at 3.49 Å]. P1, P2 and P3 have 4 O at 1.49 to 1.64 Å. O1, O2, O7 and O8 have 1 P at 1.49 to 1.50 Å, 1 Na at 2.37 to 2.63 Å and 1 Ba at 2.67 to 2.77 Å. O3, O4 and O5 have 2 P at 1.61 to 1.64 Å (125 to 130° apart). O6 and O9 have 1 P at 1.50 to 1.51 Å, 1 Na at 2.56 to 2.59 Å and 2 Ba at 2.75 to 3.03 Å. The shortest Na–Ba distance is 3.97 Å.", "Elemental O couldn't be calculated in AM05, so there is no formation energy.", "Magnetism: no moments survive from a start with parallel spins.", "Band gap (AM05): 5.55 eV, direct, at Γ."]}, "run_times": {"this_calculation": ["The learned potential PET-MAD, first guess at the structure, which DFT may not use (56 atoms): 19 s on 4 vCPUs (AMD EPYC).", "VASP, AM05 single point, 2 runs (56 atoms): 91 min (45 k-points) and 1.9 h (8 k-points, spin-polarised, light settings) on 32 vCPUs (AMD EPYC).", "The learned potential PET-OMat, finite-difference Hessian to precondition DFT's relaxation (56 atoms): 21 s on 4 vCPUs (AMD EPYC).", "VASP, AM05 relaxation (56 atoms, 8 k-points, 5 steps): 2.1 h on 32 vCPUs (AMD EPYC).", "VASP, AM05 single point with band energies (56 atoms, 12 k-points, bands at 60 k-points): 68 min on 32 vCPUs (AMD EPYC).", "Together these used 213 vCPU-hours."]}}